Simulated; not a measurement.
{"film": "amorphous In–Sn–Zn oxide (In:Sn:Zn = 1:1:1)", "defect": "an oxygen vacancy", "series": "Oxygen vacancies in amorphous In–Sn–Zn oxide (In:Sn:Zn = 1:1:1), from site to site", "method": "Plane-wave PAW DFT in our DFT code, at the one k-point (¼, ¼, ¼) and at the film's own fixed lattice. r²SCAN found the structures, with the middle of a smooth cutoff at 330 eV in the searches and then at 540 eV. HSE06, DD-PBE0 and HISS are single points at those structures, at 510 eV. DD-PBE0 has 1/ε∞ = 0.256 of exact exchange, by the film's calculated ε∞, and HISS is a double range-separated hybrid. An even number of electrons was relaxed without spin, and then tested for a lower magnetic state in r²SCAN, but in the hybrids only at saddles with a narrow gap. \"HSE06, relaxed\" is no single point, but has each structure converged again in HSE06. At each charge DFT relaxed starting structures about the site, and for a full shell that stayed there a learned potential proposed more. The lowest form at the site was taken, which needn't be the lowest in the cell. Where hops were searched, it then settled, step by step, into any lower minimum that it reaches with its electrons kept, either over less than 0.2 eV or, if that minimum is no hop away, by a way no higher than its lowest hop. Values are for the settled form unless they say otherwise. A vacancy lies at that O site of the perfect film which is left over when all O are matched to those by the least movement, so it can move while trapped electrons stay on some of the same metals. An ionised one often settles at another site, and its main level then includes that move. Annealing, which wasn't done, would let an ionised one find lower sites and the glass close up further about it, and so raise its levels. Where no other start held two electrons, some moved metals or an O by 1 to 3 Å to make room for them, and how fast such a form arises is unknown. A formation energy has the Fermi level at the conduction edge, counts O from ½O₂ and H from ½H₂ at rest, and has Kumagai and Oba's correction for a charge's images. A level (q/q′) is the Fermi level at which those charges tie. Levels are counted from the same method's conduction edge in the perfect cell, with its atoms at rest, so a negative one is in the gap and a positive one in the band. That edge is at Γ, from a 2×2×2 mesh. Electrons that spread over more than a quarter of the atoms are the band's, and give no value. Atoms' shares and charges, lengths and harmonic wavenumbers are r²SCAN's. A free energy adds the ideal gas and three modes for each atom that comes or goes, and no other change in the film's vibrations or edges. To see whether the glass itself had relaxed, each full shell's form was undone, with any missing O put back in the best of up to 25 holes. A form one hop away wasn't, and may include such a gain. It's the end of one of the lowest few hops, and others may end lower. A metal counts as bonded to O and to H within 2.65 and 2.45 Å for In, 2.6 and 2.35 Å for Sn and 2.5 and 2.25 Å for Zn. A bond to O is broken or made if it passes that by 0.15 Å on both sides. Coordinates are in Å from the O, the vacant site, the H or the middle of two H.", "film's_making": "The film is modelled by 6 cubic and periodic cells of 150 atoms, with no surface and no hydrogen of their own. They're fully oxidised (In at +3, Sn at +4, Zn at +2), so no cation dopes them, and they have no carriers. A learned potential cooled each from a melt, at 30 K/ps from 1,900 to 700 K, at no pressure. Its cations began mixed at random, and cells so small can't show whether they would separate. 1 more of this film's cells was dropped for beginning to crystallise. r²SCAN relaxed the cells to zero pressure, though a cube keeps a shear stress, mostly of 1 to 2 GPa, and aged them: it put a vacancy (neutral, and +2) or a proton at each O, or a hydride beside each metal atom, relaxed, undid that and relaxed again, and kept forms that were over 0.04 eV lower with no O–O or metal–metal bond. A wider search can still find lower ones. A sputtered or ALD film isn't made so, and its structure may differ.", "known_errors": "A random sample of defects was repeated, across some tens of amorphous oxides of In or Sn with various other cations. At the same structures, 34 r²SCAN levels differed in VASP by 0.03 eV, and 70 formation energies by 0.05 (root mean squares; 2 and 4% of the gap). From each method's conduction edge, 136 levels lay on average 0.53 eV higher in r²SCAN than in the RPA with G₀W₀'s edge, and 0.38 higher in HSE06 (20 and 14% of G₀W₀'s gap). DD-PBE0's and HISS's differed from the RPA's by 2 and 4% of it (root mean squares), though their gaps are 19 and 23% wider. None of those was a one-electron level, or that of a hydroxyl's own search. The following tests are of the same methods in amorphous In–Ga–Zn oxides, and not in this film. At 34 sites r²SCAN's search was repeated with twice the effort and another seed. Of their 60 forms, 49 kept their energy within 0.05 eV. Seven came out lower, by up to 0.4 eV (about 30% of r²SCAN's gap), and four higher, by up to 0.75. Forms in five compositions were relaxed again in cells eight times as large, in r²SCAN at the lower cutoff and with no new search. Some bare vacancies then gave their electrons to the band, and fell by 0.4 to 1.5 eV (30% of r²SCAN's gap or more), so the small cell can hold forms that a film wouldn't. They were all three neutral ones whose filled level lay within 0.3 eV of the conduction edge, three of 13 from there to 0.7, and seven of nine at +1 within 0.6, but none of 13 deeper forms. With electrons kept at the defect, 39 levels moved by 0.05 eV (root mean square; 4% of that gap), and 81 formation energies by 0.06, but 20 others, in which more than five atoms move over 0.5 Å, by 0.18 (15%). Where the ionised vacancy barely stays at its site, how far it settles depends on the search. ", "lab_check": "Nothing that this method gives for defects in this film has been checked against measurements. Against six measured amorphous oxides with Sn or Mg, HSE06's gaps were on average 31% too narrow, and HISS's and DD-PBE0's 12 and 15% off (root mean squares). What follows is of the same method in oxides of In, Ga and Zn alone. We found no measured thermodynamic level or formation energy of this defect in an amorphous film, so those and their trends with composition are unchecked. In crystalline ZnO, each method makes the vacancy deep, with no stable +1 charge, as is observed. Its filled level's depth there was 32% (1.0 eV) less than its absorption peak's energy in HSE06, which misses our bar of 0.8 eV, and 9 to 11% less in DD-PBE0 and HISS. With no bar set, 53 neutral vacancies' filled levels in amorphous InGaZnO₄ were compared with the mean optical depths of states in two sorts of transistor, which were put down to vacancies only by comparison with DFT. On average HSE06's were 17 and 31% too shallow, DD-PBE0's 36 and 13% too deep, and HISS's within 15%. HSE06's gap of amorphous InGaZnO₄ is 21% under measured ones, and DD-PBE0's and HISS's are 8 to 9% over.", "cell": {"atoms": "In20 Sn20 Zn20 O90", "side_Å": 12.4, "film's_density_g/cm³": 6.49}, "site": "cell 2, site 137 (In2SnZn), an O that was chosen at random, apart from its cell's others", "that_O_in_the_perfect_film": {"its_metals_(and_how_many_O_each_has)": "Zn at 2.05 Å (5 O), Sn at 2.20 Å (6 O), In at 2.21 Å (5 O), In at 2.22 Å (6 O)", "Bader_charge_e": -1.29, "electron's_potential_energy_over_the_mean_at_O_eV": -0.31, "atoms_within_3.5_Å_xyz": "O 0.00 0.00 0.00; Zn -0.14 1.21 -1.65; Sn 1.98 0.65 0.71; In -1.04 -0.45 1.89; In -0.34 -1.90 -1.10; O 1.04 -0.29 2.29; O -0.27 -0.39 -2.71; O 2.12 1.05 -1.43; O -2.52 1.01 -1.44; O 1.55 2.49 1.16; O -2.99 -0.74 1.02; O 1.68 -2.29 -1.60; O 3.18 -0.89 0.24; O -0.81 -3.36 0.52"}, "cell's_gap_eV": {"r²SCAN": 0.85, "HSE06": 1.93, "DD-PBE0": 2.68, "HISS": 2.82, "HSE06, relaxed": 2.02}, "calculated_static_permittivity_in_the_correction": 15.0, "charges": [{"charge": "+2", "starting_structures": "28, of which 3 went to another place or bonding", "film's_change": {"furthest_move": "O by 1.29 Å", "move_over_0.5_Å": "2 O and 2 Zn", "bonds_broken": "3 Zn–O", "bonds_made": "2 In–O, 1 Sn–O and 2 Zn–O"}, "atoms_within_3.5_Å_xyz": "O -1.84 -0.69 0.41; In -0.61 -1.85 -0.96; O 1.01 -0.28 2.06; Zn 0.30 1.38 -2.09; Sn 2.35 0.67 0.84; In -1.10 -0.50 2.29; O -0.32 -0.33 -2.58; O 2.13 0.95 -1.31; O 1.42 -2.17 -1.41; O 1.70 2.48 1.16; O -2.65 1.02 -1.58; Zn -3.24 0.64 0.15", "formation_energy_eV": {"r²SCAN": 3.06, "HSE06": 3.3, "DD-PBE0": 3.98, "HISS": 4.49, "HSE06, relaxed": 3.36}, "of_which_the_images'_correction_in_r²SCAN_eV": 0.38, "a_lower_form_one_hop_away": {"hop": "the vacancy moves", "barrier_in_r²SCAN_eV": 0.8, "formation_energy_eV": {"r²SCAN": 2.28, "HSE06": 2.55, "DD-PBE0": 3.23, "HISS": 3.86, "HSE06, relaxed": 2.63}}}, {"charge": "+1", "starting_structures": "4, of which 4 gave electrons to the conduction band", "no_form": "r²SCAN found none here, and the hybrids weren't tried."}, {"charge": "0", "starting_structures": "36, of which 9 gave electrons to the conduction band", "trapped_electrons": {"of_the_highest_filled_level": "In with 4 O has 21% (and gains 0.63 e), In with 4 O has 15% (and gains 0.46 e)", "closest_of_those_metals": "In–In at 2.82 Å, against 3.40 in the perfect film"}, "film's_change": {"furthest_move": "Zn by 1.26 Å", "move_over_0.5_Å": "2 Zn, 3 O and 1 In", "bonds_broken": "3 In–O and 1 Zn–O", "bonds_made": "1 In–O, 1 Sn–O and 2 Zn–O"}, "atoms_within_3.5_Å_xyz": "In -0.44 -1.49 -0.75; In -1.19 -0.52 1.79; O 1.02 -0.01 2.13; Sn 2.34 0.74 0.80; O -0.24 -0.19 -2.67; O 2.23 0.93 -1.29; O 1.39 -2.19 -1.47; O -2.61 1.02 -1.42; Zn 0.48 1.54 -2.72; O 1.94 2.68 1.12", "trapped_electrons'_Kohn–Sham_level_eV": {"r²SCAN": -0.51, "HSE06": -1.06, "DD-PBE0": -1.75, "HISS": -1.57, "HSE06, relaxed": -1.16}, "formation_energy_eV": {"r²SCAN": 3.48, "HSE06": 3.3, "DD-PBE0": 3.32, "HISS": 3.74, "HSE06, relaxed": 3.29}, "a_lower_form_one_hop_away": {"hop": "the vacancy moves", "barrier_in_r²SCAN_eV": 0.64, "formation_energy_eV": {"r²SCAN": 2.33, "HSE06": 2.08, "DD-PBE0": 2.1, "HISS": 2.43, "HSE06, relaxed": 2.09}}}], "level_(+2/0)_from_the_conduction_edge_eV": {"r²SCAN": 0.21, "HSE06": 0.0, "DD-PBE0": -0.33, "HISS": -0.38, "HSE06, relaxed": -0.04}, "that_level_with_the_lower_forms_one_hop_away_eV": {"r²SCAN": 0.02, "HSE06": -0.23, "DD-PBE0": -0.57, "HISS": -0.71, "HSE06, relaxed": -0.27}, "stable_charge_at_the_conduction_edge,_before_any_hop": {"r²SCAN": "+2", "HSE06": "0", "DD-PBE0": "0", "HISS": "0", "HSE06, relaxed": "0"}, "those_methods_agree_on_it": false, "note_on_the_runs": "A run of rough relaxations has up to four, with the time of all and the steps of the longest.", "run_times": ["rough r²SCAN relaxations of a search, in our DFT code, 35 runs (149 to 150 atoms): 58 to 2,445 s each on 4 vCPUs (AMD EPYC, Intel Xeon).", "relaxations with a learned potential, and not DFT, 2 runs (149 atoms): 7 s each on one shared H100.", "r²SCAN relaxation and single point, in our DFT code, 4 runs (149 to 150 atoms): 196 to 436 s each on 8 vCPUs (AMD EPYC, Intel Xeon).", "single points in HSE06, DD-PBE0, HISS, with the search for lower states, in our DFT code, 2 runs (149 atoms): 793 to 1,002 s each on 16 vCPUs (AMD EPYC).", "HSE06 relaxation and single point, in our DFT code, 2 runs (149 atoms): 518 to 546 s each on 16 vCPUs (AMD EPYC).", "the molecule O₂ in each method, in our DFT code (2 atoms): 66 s on one H200.", "r²SCAN force constants by finite differences, in our DFT code (150 atoms): 665 s on 8 vCPUs (Intel Xeon).", "single points in HSE06, DD-PBE0, HISS, with the search for lower states, in our DFT code (150 atoms): 42 s on one H100.", "HSE06 relaxation and single point, in our DFT code (150 atoms): 36 s on one H100.", "single points in r²SCAN, HSE06, DD-PBE0, HISS, with the search for lower states, in our DFT code (150 atoms): 1,721 s on 32 vCPUs (AMD EPYC).", "single points in HSE06, with the search for lower states, in our DFT code (150 atoms): 830 s on 32 vCPUs (AMD EPYC)."]}